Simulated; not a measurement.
{"formula": "Sr2Pt4Sn3Bi", "space_group": "P-4m2", "property": "Bader charges", "method": {"name": "r²SCAN, with Bader's analysis of the density", "program": "our DFT code", "known_error": "In our tests on over 100 crystals, our DFT code's and VASP's mean charges of an element differed by 0.01 e in the median, and by about 0.3 e at most, in perchlorates, where our DFT code's match a calculation with all the electrons."}, "notes": ["Sites are numbered by element in the order of the structure's list, and are given only where an element's atoms differ by 0.05 e or more.", "A Bader charge is not an oxidation state: in a salt it's usually smaller, and in an alloy it also counts how the atoms share the space.", "Our own script averages the atoms' charges, and gives any maximum of the density on a bond between two like atoms of a non-metal or metalloid to those atoms.", "Electrons between the atoms, as in an electride, count as an atom's unless the density has a maximum there.", "The values leave out spin–orbit coupling."], "structure": {"cell": {"a": 4.756, "c": 10.554}, "sites": [["Sr", "2g", 0, 0.5, 0.2404], ["Pt", "1a", 0, 0, 0], ["Pt", "1b", 0.5, 0.5, 0], ["Pt", "2g", 0, 0.5, 0.633], ["Sn", "1c", 0.5, 0.5, 0.5], ["Sn", "2g", 0, 0.5, 0.8825], ["Bi", "1d", 0, 0, 0.5]], "relaxed_in": "r²SCAN", "starting_structure": "a calculated one from the Alexandria database"}, "values": {"mean_charges_e": {"Sr": 1.46, "Pt": -1.2, "Sn": 0.53, "Bi": 0.3}, "charges_of_unlike_sites_e": {"Pt1": -1.11, "Pt2": -1.1, "Pt3": -1.31, "Sn1": 0.42, "Sn2": 0.58}, "mean_basin_volumes_Å3": {"Sr": 19.5, "Pt": 27.5, "Sn": 21.5, "Bi": 25.2}}, "ground_state": {"method": "r²SCAN", "program": "our DFT code", "energy_above_hull_meV_per_atom": 32, "magnetic_order": "none"}, "run_times": {"this_property": ["Our DFT code, r²SCAN single point with Bader charges (10 atoms, 384 k-points): 45 s on 4 vCPUs (AMD EPYC)."]}}